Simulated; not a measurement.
{"formula": "Sr3FeRhO7", "space_group": "I4mm", "property": "magnetic ground state among collinear orders", "method": {"name": "r²SCAN", "program": "dft", "known_error": "On oxides and halides that come out as metals without a U in our tests, it told rightly whether a magnet has a net moment or is an antiferromagnet in 25 of 44, and gave moments to 32 of 38 that have no magnetic order. Its competing phases and elements may have used any of our builds. Put on one zero, their energies agreed within 0.13 meV per atom in nine of ten, but about one magnetic run in fifty ended in another state."}, "notes": ["The moments are spins alone, and a site's is that within a sphere whose radius is about 0.4 of its atom's shortest bond. That holds only a third to three quarters of a 4d or 5d ion's spin.", "A label such as O1 counts that element's sites, in the structure's order.", "Moments that are too large can reverse the polarisation's sign, as they do in iron.", "In our tests r²SCAN made most magnetic metals' net moments too large, a few by over half. A weak moment can be several times too large, and even a large one may not be real.", "Without a U, r²SCAN can turn an insulating oxide or halide with moments into a metal."], "caution": "Some of these results are doubtful; see the notes after them.", "values": {"magnetic_order": "ferromagnetic", "kind_of_order_is_decided_in_this_method": false, "net_moment_μB_per_formula_unit": 4.92, "magnetisation_T": 0.38, "site_moments_μB": {"Fe": 3.09, "Rh": 0.59, "O1": 0.06, "O2": 0.12, "O4": 0.11, "O5": 0.16}, "spin_polarisation_at_fermi_level_percent": -53, "list_of_orders": [{"order": "parallel spins", "energy_meV_per_magnetic_atom": 0}, {"order": "spins opposed in none of the Fe–Fe pairs at 3.88 Å, none of the Rh–Rh pairs at 3.88 Å, none of the Fe–Rh pairs at 3.92 Å and half at 6.74 Å", "energy_meV_per_magnetic_atom": 0.3}, {"order": "Fe opposed to Rh (spins opposed in none of the Fe–Fe pairs at 3.88 Å, none of the Rh–Rh pairs at 3.88 Å, all of the Fe–Rh pairs at 3.92 Å and all at 6.74 Å) (0.5 μB on Rh)", "energy_meV_per_magnetic_atom": 8.7}]}, "structure": {"cell": {"a": 3.883, "c": 20.156}, "sites": [["Sr", "2a", 0, 0, 0], ["Sr", "2a", 0, 0, 0.1784], ["Sr", "2a", 0, 0, 0.3665], ["Fe", "2a", 0, 0, 0.5841], ["Rh", "2a", 0, 0, 0.7788], ["O", "2a", 0, 0, 0.4902], ["O", "2a", 0, 0, 0.6772], ["O", "2a", 0, 0, 0.8784], ["O", "4b", 0, 0.5, 0.0847], ["O", "4b", 0, 0.5, 0.2768]], "relaxed_in": "r²SCAN", "starting_structure": "a calculated one, made by putting other elements into a structure from the Materials Project or the Crystallography Open Database and relaxing it with the learned potential PET-OMat"}, "ground_state": {"method": "r²SCAN", "program": "dft", "energy_above_hull_meV_per_atom": 17}, "notes_on_the_results": {"notes": ["By their coarse meshes of k-points, the list's energies can be several meV off.", "The polarisation is averaged over about 0.1 eV, and is negative since it favours the minority spin.", "In r²SCAN+U the crystal comes out antiferromagnetic instead.", "The magnetic order is undecided, since the lowest states are too close to rank with confidence. One of them has opposed spins and no net moment, and the values are for another. The pairs that O bridges at over 140° are Fe–O–Fe at 3.88 Å (179°); Rh–O–Rh at 3.88 Å (178°); and Fe–O–Rh at 3.92 Å (180°).", "This is the lowest state found from 21 collinear starts. The list's distances and energies, per Fe or Rh atom, are from rougher runs with fewer k-points, on the structure relaxed from parallel spins. With the full k-points, and relaxed only where that promised a gain, the best other state lies 0.6 meV per Fe or Rh atom higher. The list leaves out further states, from +13.8 up.", "The ground state leaves out spin–orbit coupling, which is strong on Rh, and can change or remove the moments, and with them the order and any gap."]}}